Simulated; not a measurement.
{"formula": "CsMoO2(NO3)3", "space_group": "C2", "property": "orbital make-up of the electronic states", "method": {"name": "r²SCAN, with Löwdin's projections of the states", "program": "our DFT code", "known_error": "In our tests on 61 crystals, our DFT code and VASP agreed within 0.05 eV on a centre and 1 point on a share nine times in ten, but another choice of orbitals often changes a share by 10 to 60% of itself, and typically moves a centre by 0.1 eV, or by 0.3 for an early metal's d and 0.7 for a metal's p."}, "notes": ["Our DFT code projects the states on free atoms' orbitals, made orthogonal by Löwdin's method, and our own script averages over energy, so counts and shares are approximate.", "A shell's centre is the mean energy of the middle 80% of its filled states, over all its element's atoms, and its marks are the means around their 10% and 90% points. Its count includes its share of the bonds, so a formally empty shell has one too.", "What a shell has below the lowest energy that is counted, as in the 2s bands of N, O and F, is left out, so its count can be short.", "Energies are from the valence-band top, and states are counted down to −12 eV, or −17 for Cs 5p. A shell may have gaps between its marks, so its centre is a mean and needn't be a level. Weight in a distant band can pull a mark far out, and the centre too.", "The shares of the highest filled and the lowest empty state are means over any states that are degenerate with them. Those within 0.3 eV can differ, since a flatter band nearby can outweigh that state.", "The rest of the states lies in shells that aren't named, such as most elements' outer s, or in no orbital, as between the atoms. Most metals' empty p shells aren't projected on, so their neighbours' counts and shares take in part of that weight.", "The empty d shell of Cs isn't projected on, so the other atoms' shares take in part of that weight.", "These states are calculated without spin–orbit coupling, which would split Cs 5p.", "The remaining notes are on the crystal's structure and ground state.", "In a wide-gap oxide of Ti, V, Nb, Ta, Mo or W, the gap in r²SCAN is typically 0 to 15% below the measured edge of absorption, by our tests."], "values": {"filled_shells": {"Cs 5p": {"electrons_per_atom": 6.0, "centre_eV": -5.16, "lower_mark_eV": -5.4, "upper_mark_eV": -4.4}, "Mo 4d": {"electrons_per_atom": 3.5, "centre_eV": -3.77, "lower_mark_eV": -6.8, "upper_mark_eV": -2.7}, "N 2p": {"electrons_per_atom": 1.8, "centre_eV": -7.53, "lower_mark_eV": -8.3, "upper_mark_eV": -6.7}, "O 2p": {"electrons_per_atom": 4.5, "centre_eV": -2.82, "lower_mark_eV": -7.9, "upper_mark_eV": -0.5}}, "shares_within_0.3_eV_of_the_valence_band_top_percent": {"O 2p": 98, "Mo 4d": 1, "the rest": 1}, "shares_within_0.3_eV_of_the_conduction_band_bottom_percent": {"Mo 4d": 50, "O 2p": 38, "N 2p": 8, "the rest": 4}, "shares_of_the_highest_filled_state_percent": {"O 2p": 99, "the rest": 1}, "shares_of_the_lowest_empty_state_percent": {"Mo 4d": 50, "O 2p": 38, "N 2p": 8, "the rest": 4}}, "structure": {"cell": {"a": 13.052, "b": 8.397, "c": 10.012, "beta": 114.56}, "sites": [["Cs", "2a", 0, 0, 0], ["Cs", "2b", 0, 0.3918, 0.5], ["Mo", "4c", 0.1951, 0.8877, 0.7113], ["N", "4c", 0.1243, 0.5866, 0.2161], ["N", "4c", 0.1535, 0.0261, 0.4169], ["N", "4c", 0.1765, 0.3521, 0.958], ["O", "4c", 0.0386, 0.6616, 0.1844], ["O", "4c", 0.0938, 0.2954, 0.8605], ["O", "4c", 0.0919, 0.9415, 0.7615], ["O", "4c", 0.115, 0.1327, 0.3281], ["O", "4c", 0.1363, 0.0444, 0.5402], ["O", "4c", 0.1458, 0.4621, 0.2998], ["O", "4c", 0.1543, 0.7141, 0.6192], ["O", "4c", 0.1939, 0.2998, 0.0955], ["O", "4c", 0.1997, 0.6189, 0.1718], ["O", "4c", 0.2029, 0.9084, 0.4047], ["O", "4c", 0.2422, 0.4457, 0.9457]], "relaxed_in": "r²SCAN", "starting_structure": "a calculated one from the Materials Project"}, "ground_state": {"method": "r²SCAN", "program": "our DFT code", "energy_above_hull_meV_per_atom": 0, "magnetic_order": "none"}, "notes_on_the_results": {"notes": ["The highest energy at which Cs 5p holds most of the states is −4.84 eV, and the next band begins 0.75 eV above that."]}, "run_times": {"this_property": ["Our DFT code, r²SCAN single point with density of states (32 atoms, 48 k-points, 384-point k-mesh for the density of states): 1.8 min on 16 vCPUs (AMD EPYC)."]}}